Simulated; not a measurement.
{"formula": "RbH2PO2", "space_group": "Pnma", "property": "doping limits", "method": {"name": "r²SCAN supercells of the charged native defects, at one k-point, corrected for their size, and set against HSE06's band edges", "program": "VASP 6.6.1, with our DFT code for the band edges and the permittivity, and pydefect 0.10.1 for the correction", "known_error": "Where two crystals' limits differed by 0.75 eV or more, the one with the lower value had reached the higher measured carrier density in 26 of 26 p-type pairs, mostly against three oxides, and 36 of 47 n-type ones, and in wide gaps the limits can be too hopeful by 0.7 eV or more."}, "notes": ["The limits are from vacancies of Rb, H, P and O; the vacancy of a whole H₂PO₂ ion; interstitial Rb, H, P and O; the antisites O on Rb, O on P, H on O, Rb on O, Rb on H, P on O, P on H, O on H and H on P. Net charges are in brackets, with any spin. With its electrons paired, each is taken at its usual charges, or, if it has none, at growing charges of both signs, up to one that is too great for it, and beyond 4 only as far as its ions' full charges lead. Unpaired electrons are tried where one of those states has a level for them. A listed state needn't be the defect's stable one anywhere in the gap, and at a high charge may include carriers that the host traps beside it. No molecular ion was calculated as an interstitial. The supercell has 48 atoms, and its images lie 9.9 Å apart. There, at one mean-value k-point, away from Γ, VASP relaxed 86 defect structures with PBEsol, and then, with r²SCAN, each defect's best at each charge that it held. A relaxation stops, often at its first step in the second functional, once it is predicted to gain under 4 meV more in the first or 8 meV in the second, and that gain is counted. One that runs out of steps may have up to 50 meV left. The size correction (after Kumagai and Oba) uses a static permittivity of 4.4 to 4.8 by axis.", "A limit is the Fermi level at which the first of these native defects costs nothing, and says nothing of whether a dopant dissolves or is shallow.", "The remaining notes are on the crystal's structure and ground state.", "The gap in r²SCAN is typically 20 to 30% too narrow, by our tests."], "caution": "Some of these results are doubtful; see the notes after them.", "values": {"host_band_gap_eV": 6.78, "p_type_limit_above_valence_band_eV": null, "n_type_limit_below_conduction_band_eV": 2.57, "growth_for_these_limits": "the one that needs the least gas", "are_only_lower_bounds": true}, "structure": {"cell": {"a": 7.887, "b": 6.444, "c": 7.528}, "sites": [["Rb", "4c", 0.1293, 0.25, 0.1394], ["H", "4c", -0.0177, 0.25, 0.5547], ["H", "4c", 0.2613, 0.25, 0.5509], ["P", "4c", 0.1232, 0.25, 0.6725], ["O", "8d", 0.1251, 0.0492, 0.7746]], "relaxed_in": "r²SCAN", "starting_structure": "a measured one from the Crystallography Open Database"}, "ground_state": {"method": "r²SCAN", "program": "our DFT code", "energy_above_hull_meV_per_atom": 37, "magnetic_order": "none"}, "notes_on_the_results": {"notes": ["Aligned by the mean electrostatic potential, HSE06's valence-band top lies 0.68 eV below r²SCAN's, and its conduction-band bottom 0.31 eV above r²SCAN's, whose gap is 5.79 eV with the supercell's settings. The chemical potentials are bounded by the crystal's competing phases, calculated in our DFT code with r²SCAN at 0 K, and by H₂ and O₂ at 1000 K and 1 bar, with free energies from CODATA and the NIST-JANAF tables. Any lower form of its own formula is ignored. These energies put the crystal 37 meV per atom above its competing phases of other formulas, so it is taken as level with them, which narrows the chemical potentials' range or fixes them.", "p-type limit: not settled, since the whole cell rearranged around one form of the H vacancy (+), which might pin first. The structures that did settle put it at 2.83 eV or more, counted from the valence-band top into the gap. With the Fermi level at that value, the H₂PO₂ vacancy (+) costs nothing. This is with chemical potentials, counted from the elements at 0 K, of −1.93 eV for Rb, −0.02 eV for H, −0.08 eV for P and −3.41 eV for O, in equilibrium with solid PH₃ from our own calculations, solid Rb₂HPO₃ (structure by analogy), solid RbH₂PO₄ from the Materials Project and solid RbPO₃ from the Materials Project. By these energies the crystal can't form from H₂ and O₂ at 1000 K and 1 bar (−0.71 eV for H and −1.10 eV for O), so the growth that needs the least of those gases is taken, whether or not it is the best. For p-type doping it is usually the worst. The limit depends on how stable solid PH₃ and solid Rb₂HPO₃ really are, for which only a predicted structure was used.", "In that growth, with the Fermi level at the valence-band top, the formation energies, in the order in which the donors would pin it, are −2.83 eV for the H₂PO₂ vacancy (+), −2.56 eV for interstitial H (+), −2.35 eV for H on O (+), −0.86 eV for the H vacancy (+), −0.68 eV for P on O (+) and 9.02 eV for O on P (+). For the O vacancy (2+), interstitial Rb (+), interstitial P (5+), O on Rb (+), O on Rb (3+), a lower form of O on P (+), O on P (3+), Rb on O (+), Rb on O (3+), Rb on H (2+), Rb on H (4+), P on O (3+), P on O (5+), P on O (7+), P on H (2+), P on H (4+) and P on H (6+) there is only a rough estimate from PBEsol, by which each would pin the Fermi level later. Around the H₂PO₂ vacancy (+), its 6 nearest Rb (at first 3.56 to 4.06 Å away) move by up to 0.3 Å outwards and 0.1 Å inwards, and its 2 nearest P (at first 4.13 Å away) move about 0.1 Å inwards, counted from where the ion's middle was.", "n-type limit: 2.57 eV, counted from the conduction-band bottom into the gap. With the Fermi level there, O on H (−) costs nothing. This is in the same growth. The limit depends on how stable solid PH₃ and solid Rb₂HPO₃ really are, for which only a predicted structure was used.", "In that growth, with the Fermi level at the conduction-band bottom, the formation energies, in the order in which the acceptors would pin it, are −2.57 eV for O on H (−), −1.99 eV for O on Rb (−), −1.89 eV for the Rb vacancy (−), −1.05 eV for the H vacancy (−), −0.67 eV for interstitial H (−), −0.59 eV for P on O (−) and 7.41 eV for O on P (−). For the P vacancy (5−), interstitial O (2−), O on Rb (3−), O on P (3−), O on P (5−), O on P (7−), H on P (4−), Rb on O (−), Rb on O (3−), Rb on H (2−), Rb on H (4−), P on O (3−), P on H (2−) and P on H (4−) there is only a rough estimate from PBEsol, by which each would pin the Fermi level later. O on H (−) has 1 P at 1.51 Å, where H had 1 P at 1.42 Å.", "HSE06 often falls short in a gap this wide. DD-RSH-CAM, a hybrid whose exact exchange follows the crystal's screening in r²SCAN, puts the band edges 9.8 eV apart, by our DFT code and without spin–orbit coupling. In oxides that is often 0.5 eV or more too wide. With its edges in place of HSE06's, the same defects would give an n-type limit of 3.57 eV. That can't be trusted across so large a difference, but the limits from HSE06 are probably too hopeful."]}, "run_times": {"this_property": ["Our DFT code, r²SCAN single point (24 atoms, 36 k-points): 13 s on 4 vCPUs (Intel Xeon).", "Our DFT code, HSE06 single point with band energies (24 atoms, 3×3×3 k-mesh, bands at 5 k-points): 2.6 min on 16 vCPUs (Intel Xeon).", "Our DFT code, r²SCAN single point with band energies (24 atoms, 54 k-points, bands at 4 k-points): 18 s on 4 vCPUs (Intel Xeon).", "Our DFT code, r²SCAN DFPT Γ-point phonons, permittivity and Born charges with their ground state (24 atoms, 36 k-points, further k-points of its own for the field's response): 31 s on 16 vCPUs (AMD EPYC).", "pydefect, finite-size charge corrections, 99 runs: 1 to 3 s each on 4 vCPUs, summing to 3.6 min.", "Our DFT code, r²SCAN DFPT permittivity and Born charges with their ground state (24 atoms, 36 k-points, further k-points of its own for the field's response): 16 s on 16 vCPUs (AMD EPYC).", "Our DFT code, RPA@r²SCAN dielectric matrix at one q-point with its ground state (24 atoms, 2 k-points, 1,596 empty bands, 150 eV screening cutoff): 75 s on 16 vCPUs (Intel Xeon).", "Our DFT code, DD-RSH-CAM single point (24 atoms, 3×3×3 k-mesh): 80 s on 16 vCPUs (Intel Xeon).", "Our DFT code, DD-RSH-CAM's screened stand-in single point with band energies (24 atoms, 3×3×3 k-mesh, bands at 5 k-points): 1.8 min on 16 vCPUs (Intel Xeon).", "Its runs, timed or not, include those on the perfect crystal, and any on an element, but not those behind its hull of competing phases."]}}